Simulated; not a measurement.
{"formula": "SrMgAuSn2", "space_group": "I-4m2", "property": "plasma frequency and Fermi velocity", "method": {"name": "r²SCAN", "program": "The DFT code and BoltzTraP2 26.3.1", "known_error": "In our tests on 28 metals, its plasma frequencies missed the measured ones by 13% in the median and were mostly too high, most of all in the magnets Fe and FeSn, at 1.7 and 2.6 times the measured."}, "notes": ["BoltzTraP2 interpolated the bands from 387 irreducible k-points. The sums over the Fermi surface are at 300 K, without spin–orbit coupling. The plasma frequency is Drude's, unscreened. All electrons are taken to have one mean free path λ, which isn't calculated. Correlations that make electrons heavier are left out."], "structure": {"cell": {"a": 4.61, "c": 12.251}, "sites": [["Sr", "2a", 0, 0, 0], ["Mg", "2c", 0, 0.5, 0.25], ["Au", "2d", 0, 0.5, 0.75], ["Sn", "4e", 0, 0, 0.3841]], "relaxed_in": "r²SCAN", "starting_structure": "a calculated one from the Alexandria database"}, "values": {"plasma_frequency_eV": 4.36, "rms_fermi_velocity_1e5_m_per_s": 9.38, "resistivity_times_mean_free_path_1e-16_ohm_m2": 24.6, "lowest_plasma_frequency_eV": 4.02, "highest_plasma_frequency_eV": 4.52, "resistivity_times_mean_free_path_along_best_axis_1e-16_ohm_m2": 23.3, "resistivity_times_mean_free_path_along_worst_axis_1e-16_ohm_m2": 28.0}, "ground_state": {"method": "r²SCAN", "program": "dft", "energy_above_hull_meV_per_atom": 48, "magnetic_order": "none"}, "notes_on_the_results": {"notes": ["The plasma frequency is 4.52 eV in the ab plane and 4.02 along c, with a root mean square of 4.36. On their own k-mesh, these sums have 0.22 states per eV and atom at the Fermi level.", "The resistivity times λ is 23.3 × 10⁻¹⁶ Ω m² in the ab plane and 28.0 along c, with a harmonic mean of 24.6."]}, "run_times": {"this_property": ["r²SCAN single point with band energies, 4 runs (5 atoms, 400 k-points): from 15 s (bands at 65 k-points) to 29 s (bands at 320 k-points) on 4 vCPUs (AMD EPYC), summing to 96 s.", "r²SCAN single point with band energies (5 atoms, 400 k-points, bands at 387 k-points): 13 s on 16 vCPUs (AMD EPYC).", "BoltzTraP2, band interpolation and Boltzmann transport, 3 runs (5 atoms, 3 bands): from 7 s (65 irreducible k-points) to 10 s (387 irreducible k-points) on 4 vCPUs (Intel Xeon), summing to 25 s.", "Together these used 12 vCPU-minutes."]}}